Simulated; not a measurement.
{"formula": "Y3RuO7", "space_group": "Amm2", "property": "relaxed structure and formation energy", "method": {"name": "r²SCAN", "program": "dft", "known_error": "On oxides and halides in our tests, it missed measured formation enthalpies by 0.07 eV per atom and volumes by 1% on average. Its competing phases and elements may have used any of our builds. Put on one zero, their energies agreed within 0.13 meV per atom in nine of ten, but about one magnetic run in fifty ended in another state."}, "notes": ["A learned potential took the relaxation's first steps, and DFT finished it. No distortion of lower symmetry was looked for, except any that an order of spins or orbitals brings, so the crystal may be unstable against one.", "The hull is built from a list of measured and predicted phases of these elements, in the same method. Most of those were relaxed by a learned potential and then loosely by DFT, which in a few left the potential's cell as it was.", "In our tests the cohesive energies of 22 transition metals missed by 0.4 eV per atom on average, and a compound carries its elements' errors in proportion.", "A label such as Y1 counts that element's sites, in the structure's order.", "The formation energy is relative to hcp Y (ferromagnetic in r²SCAN, unlike the real metal; the moments lower that metal by about 40 meV per Y atom), hcp Ru and O₂ molecules.", "The calculation leaves out spin–orbit coupling, which is strong on Ru, and can change or remove the moments, and with them the order and any gap.", "r²SCAN can choose the wrong magnetic order, or give one to a crystal that really has none."], "caution": "Some of these results are doubtful; see the notes after them.", "structure": {"cell": {"a": 7.319, "b": 10.437, "c": 7.344}, "sites": [["Y", "4c", 0.2477, 0, 0], ["Y", "4d", 0, 0.2228, 0.3244], ["Y", "4e", 0.5, 0.2297, 0.7377], ["Ru", "4c", 0.2514, 0, 0.5339], ["O", "2a", 0, 0, 0.4536], ["O", "2b", 0.5, 0, 0.6233], ["O", "4d", 0, 0.1344, 0.0525], ["O", "4e", 0.5, 0.1326, 0.0079], ["O", "8f", 0.2139, 0.1274, 0.7287], ["O", "8f", 0.289, 0.1305, 0.3552]], "relaxed_in": "r²SCAN", "before_relaxation": {"source": "a guess, made by putting other elements into another crystal's structure, and relaxing or resizing it with learned potentials", "space_group": "Cmcm", "cell": {"a": 10.431, "b": 7.241, "c": 7.289}, "sites": [["Y", "4a", 0, 0, 0], ["Y", "8g", 0.2235, 0.3019, 0.25], ["Ru", "4b", 0, 0.5, 0], ["O", "4c", 0, 0.4152, 0.25], ["O", "8g", 0.1331, 0.0268, 0.25], ["O", "16h", 0.1284, 0.3107, 0.5415]]}}, "values": {"formation_energy_eV_per_atom": -3.047, "energy_above_hull_meV_per_atom": 0, "cohesive_energy_eV_per_atom": 6.55, "band_gap_eV": 1.05, "gap_is_direct": false, "least_direct_gap_eV": 1.26, "density_g_per_cm3": 5.68, "volume_Å3_per_atom": 12.75, "magnetic_order": "antiferromagnetic", "kind_of_order_is_decided_in_this_method": true, "net_moment_μB_per_formula_unit": 0.0, "dimensions_of_bonding": 3, "is_polar": true, "nearest_neighbours_Å": {"Ru–O": 1.91, "Y–O": 2.2}, "neighbours": {"Y1": "8 O (6 at 2.31 to 2.41 and 2 at 2.96 Å) [distorted YO₈ cube; 1 more O at 3.33 Å]", "Y2 and Y3": "7 O at 2.20 to 2.54 Å [distorted YO₇ pentagonal bipyramid; more O from 3.37 Å]", "Ru": "6 O (2 at 1.91, 2 at 1.93 and 2 at 1.97 Å) [RuO₆ octahedron, angles 83 to 96°]", "O1 and O2": "2 Ru at 1.93 Å (140 to 144° apart) and 2 Y at 2.51 to 2.54 Å", "O3 and O4": "4 Y at 2.20 to 2.32 Å", "O5": "1 Ru at 1.97 Å and 3 Y (1 at 2.32, 1 at 2.35 and 1 at 2.41 Å)", "O6": "1 Ru at 1.91 Å and 3 Y (1 at 2.29, 1 at 2.34 and 1 at 2.96 Å)"}, "shortest_distances_of_other_pairs_Å": {"Y–Ru": 3.34, "Y–Y": 3.59, "Ru–Ru": 3.64}, "lowest_mixture_of_other_formulas": [{"formula": "Y5Ru2O12", "space_group": "C2/m", "share_of_atoms": 0.864, "formation_energy_eV_per_atom": -3.011, "structure_is_by_analogy": true}, {"formula": "Y2O3", "space_group": "Ia-3", "share_of_atoms": 0.114, "formation_energy_eV_per_atom": -3.871, "structure_is_from": "the Materials Project"}, {"formula": "O2", "space_group": "C2/m", "share_of_atoms": 0.023, "formation_energy_eV_per_atom": -0.028, "structure_is_from": "the Materials Project"}], "energy_above_that_mixture_meV_per_atom": -6}, "notes_on_the_results": {"notes": ["The crystal's relaxation began in space group Cmcm with 22 atoms in the primitive cell, and didn't keep that symmetry.", "Through its 8 O, Y1 shares edges with 10 Y and 2 Ru. Through their 7 O, Y2 and Y3 each share edges with 6 Y and 2 Ru, and corners with 3 Y and 2 Ru. Through its 6 O, Ru shares edges with 6 Y, and corners with 4 Y and 2 Ru (Ru–O–Ru 140 to 144°).", "Another structure of this formula, one built by analogy with a form of Tb₃RuO₇, in space group Cmcm, lies 2 meV per atom above the crystal, which counts as a tie, and has nearly the same volume.", "The pattern of the opposed spins is in doubt, since the order that was lowest in rougher runs seems to lack a change of structure by which the ground state gained.", "The band gap is indirect, from the zone-boundary point k = (0, 0.5, 0.5) to Γ. The least direct gap lies at the zone-boundary point k = (0, 0.5, 0.5). Here k is in the reciprocal axes of the conventional cell.", "Without a U, the gap in r²SCAN of a compound with moments on an open d shell can be several times too narrow."]}, "run_times": {"relaxation_and_ground_state": ["The learned potential PET-MAD, first guess at the structure, which DFT may not use (22 atoms): 14 s on 4 vCPUs (AMD EPYC).", "r²SCAN single point, 5 runs (22 atoms): from 12 s (60 k-points, light settings) to 20 s (64 k-points, spin-polarised, light settings) on 4 vCPUs (AMD EPYC), summing to 81 s.", "r²SCAN single point, 18 runs (spin-polarised): from 8 s (22 atoms, 60 k-points, light settings) to 1.7 min (44 atoms, 96 k-points) on 16 vCPUs (AMD EPYC), summing to 10 min.", "r²SCAN relaxation, 5 runs (spin-polarised): from 14 s (22 atoms, 72 k-points, 5 steps) to 91 s (44 atoms, 24 k-points, 9 steps) on 16 vCPUs (AMD EPYC), summing to 4.3 min.", "r²SCAN single point with band energies, 3 runs (22 atoms, 144 k-points, spin-polarised): from 60 s (bands at 60 k-points) to 72 s (bands at 129 k-points) on 16 vCPUs (AMD EPYC), summing to 3.4 min.", "Together these used 4.8 vCPU-hours."]}}